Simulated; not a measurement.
{"formula": "Ba2ZnN2", "space_group": "I4/mmm", "property": "point defect", "of": {"defect": "Al on Zn's site"}, "method": {"name": "r²SCAN supercell at one k-point, searched from several starting structures in PBEsol, corrected for its size, and set against HSE06's band edges", "program": "VASP 6.6.1, with our DFT code for the band edges and the permittivity, and pydefect 0.10.1 for the correction"}, "notes": ["Charges from +1 to −1 were calculated, in a supercell of 60 atoms whose images lie 11.8 Å apart. There, at one mean-value k-point, away from Γ, VASP relaxed eight defect structures with PBEsol, and then, with r²SCAN, the best at each charge that the defect held. A relaxation stops, often at its first step in the second functional, once it is predicted to gain under 4 meV more in the first or 8 meV in the second, and that gain is counted. One that runs out of steps may have up to 50 meV left. The size correction (after Kumagai and Oba) uses a static permittivity of 23 to 32 by axis.", "N₂ is taken as no richer than at 1000 K and 1 bar, and all else is at 0 K.", "Only the nearest neighbours are listed, so longer bonds may be left out."], "caution": "Some of these results are doubtful; see the notes after them.", "structure": {"cell": {"a": 4.175, "c": 12.904}, "sites": [["Ba", "4e", 0, 0, 0.3444], ["Zn", "2a", 0, 0, 0], ["N", "4e", 0, 0, 0.1409]], "relaxed_in": "r²SCAN", "starting_structure": "a measured one from the Crystallography Open Database"}, "values": {"host_band_gap_eV": 1.28, "stable_charges": [1, 0], "transition_levels": [{"charges": "+1/0", "above_valence_band_eV": 0.98, "below_conduction_band_eV": 0.29}], "formation_energy_with_fermi_level_at_valence_band_top_eV": {"+1": 0.68, "0": 1.66, "-1": 3.04}, "formation_energy_with_fermi_level_in_mid_gap_eV": 1.32, "growth_for_these_energies": {"favours_the_defect": "most", "chemical_potentials_from_elements_at_0_K_eV": {"Al": -2.41, "Zn": -0.23}, "in_equilibrium_with": ["solid Ba₁₂N₇ from our own calculations", "solid BaZn₅ from the Materials Project", "solid Ba₃Al₂N₄ from the Materials Project"]}, "unpaired_electrons": {"+1": 0, "0": 1}, "capture_of_a_carrier": {"charge_before": 0, "captures": "hole", "zero_phonon_line_eV": 0.98, "relaxation_energy_eV": 0.54, "mean_phonon_energy_meV": 47, "huang_rhys_factor": 11.5, "classical_barrier_to_nonradiative_capture_eV": 0.09, "emission_peak_if_radiative_eV": 0.45, "emission_width_at_300_K_eV": 0.44}}, "ground_state": {"method": "r²SCAN", "program": "our DFT code", "energy_above_hull_meV_per_atom": 0, "magnetic_order": "none"}, "notes_on_the_results": {"notes": ["Aligned by the mean electrostatic potential, HSE06's valence-band top lies 0.47 eV below r²SCAN's, and its conduction-band bottom 0.14 eV above r²SCAN's, whose gap is 0.66 eV with the supercell's settings. Unless it is said below, a deep level stays put while those edges move, so its depth changes by that edge's shift.", "No negative state was found to be stable in the gap (though the crossing (0/−1) lies only 0.10 eV inside the conduction band).", "At a charge of +1, it has 2 N at 1.73 Å, where Zn had 2 N at 1.82 Å. At a charge of 0, with one unpaired electron and 48% of the atoms' spin on two N and one Al, it has 2 N at 1.78 Å, where Zn had 2 N at 1.82 Å.", "At a charge of 0 the defect can capture a hole from the valence-band top, which frees 0.98 eV. The atoms then move, by 2.1 amu^½ Å in mass-weighted distance, and give 0.54 eV to phonons, so the emission peaks at 0.45 eV. Of that relaxation, 0.19 eV is the correction for the cell's size, mostly for the ions' polarisation beyond it. The motion and its forces are only those within the cell. By the forces that set off that motion, the phonons' mean energy is 47 meV, and so the Huang–Rhys factor is 11. That makes the band 0.37 eV wide at half its height in the cold, and 0.44 eV at 300 K. The two states' parabolas cross 0.09 eV up, which is the classical barrier to capture without light. Any error in HSE06's gap passes into these energies. Stiff modes rule the phonons' mean energy, so the Huang–Rhys factor is a lower bound. In our tests in GaN, this method's emission peaks were 0.15 to 0.9 eV too low.", "Not every starting structure settled in the search for a distortion that traps an electron at a charge of +1, so a lower state at a charge of 0 may have been missed.", "The remaining notes are on the crystal's structure and ground state.", "At its size, the gap in r²SCAN is typically 20 to 40% too narrow, by our tests, and can be under half the real one."], "on_the_method": {"known_error": "Twenty donors' levels were 0.15 eV from measured ones on average, but the seven deeper than 0.1 eV were 0.4 off and the worst 1.4; formation energies were 0.5 eV off for Schottky and Frenkel pairs, nearly all in halides, and a like calculation of neutral oxygen vacancies was 0.8 eV off."}}, "run_times": {"this_property": ["Our DFT code, r²SCAN single point (5 atoms, 100 k-points): 3 s on 4 vCPUs (Intel Xeon 6975P-C).", "Our DFT code, HSE06 single point with band energies (5 atoms, 147 k-points, bands at 1 k-point): 31 s on 16 vCPUs (AMD EPYC).", "Our DFT code, r²SCAN single point with band energies (5 atoms, 147 k-points, bands at 4 k-points): 6 s on 4 vCPUs (AMD EPYC).", "Our DFT code, r²SCAN DFPT Γ-point phonons, permittivity and Born charges with their ground state (5 atoms, 400 k-points, further k-points of its own for the field's response): 21 s on 16 vCPUs (AMD EPYC).", "pydefect, finite-size charge corrections, 9 runs: 2 to 3 s each on 4 vCPUs (AMD EPYC), summing to 22 s.", "Its runs, timed or not, include those on the perfect crystal, and any on an element, but not those behind its hull of competing phases."]}}